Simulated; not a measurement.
{"formula": "Hf6In2Al", "space_group": "P-62m", "property": "orbital make-up of the electronic states", "method": {"name": "r²SCAN, with Löwdin's projections of the states", "program": "our DFT code", "known_error": "In our tests on 61 crystals, our DFT code and VASP agreed within 0.05 eV on a centre and 1 point on a share nine times in ten, but another choice of orbitals often changes a share by 10 to 60% of itself, and typically moves a centre by 0.1 eV, or by 0.3 for an early metal's d and 0.7 for a metal's p."}, "notes": ["Our DFT code projects the states on free atoms' orbitals, made orthogonal by Löwdin's method, and our own script averages over energy, so counts and shares are approximate.", "A shell's centre is the mean energy of the middle 80% of its filled states, over all its element's atoms, and its marks are the means around their 10% and 90% points. Its count includes its share of the bonds, so a formally empty shell has one too.", "Energies are from the Fermi level, and states are counted down to −17 eV. A shell may have gaps between its marks, so its centre is a mean and needn't be a level. Weight in a distant band can pull a mark far out, and the centre too.", "Densities of states are of both spins, and are converged to about 5%, except beside narrow peaks and in dips. Those at the Fermi level are averaged over about 0.1 eV, so beside a steep edge they take in its tail.", "The rest of the states lies in shells that aren't named, such as most elements' outer s, or in no orbital, as between the atoms. Most metals' empty p shells aren't projected on, so their neighbours' counts and shares take in part of that weight.", "These states are calculated without spin–orbit coupling, which would split Hf 5d and In 5p."], "structure": {"cell": {"a": 8.082, "c": 3.418}, "sites": [["Hf", "3f", 0.2677, 0, 0], ["Hf", "3g", 0.6217, 0, 0.5], ["In", "2c", "1/3", "2/3", 0], ["Al", "1b", 0, 0, 0.5]], "relaxed_in": "r²SCAN", "starting_structure": "a calculated one from the Alexandria database"}, "values": {"filled_shells": {"Hf 5d": {"electrons_per_atom": 3.0, "centre_eV": -1.51, "lower_mark_eV": -4.5, "upper_mark_eV": -0.3}, "In 5s": {"electrons_per_atom": 1.1, "centre_eV": -6.13, "lower_mark_eV": -7.9, "upper_mark_eV": -2.6}, "In 5p": {"electrons_per_atom": 2.4, "centre_eV": -2.51, "lower_mark_eV": -5.5, "upper_mark_eV": -0.8}, "Al 3p": {"electrons_per_atom": 2.4, "centre_eV": -2.39, "lower_mark_eV": -5.0, "upper_mark_eV": -0.6}}, "states_at_the_fermi_level_per_eV_per_atom": 0.57, "mean_states_per_eV_per_atom_in_ranges_from_the_fermi_level": {"−1.5 to 0 eV": 0.97, "−0.3 to 0 eV": 0.78, "0 to 0.3 eV": 0.76, "0 to 1.5 eV": 0.72}, "shares_at_the_fermi_level_percent": {"Hf 5d": 86, "In 5p": 6, "Al 3p": 3, "In 5s": 1, "the rest": 5}, "states_at_the_fermi_level_per_eV_per_atom_of_its_element": {"Hf 5d": 0.74, "In 5s": 0.017, "In 5p": 0.16, "Al 3p": 0.13}}, "ground_state": {"method": "r²SCAN", "program": "our DFT code", "energy_above_hull_meV_per_atom": 50, "magnetic_order": "none"}, "notes_on_the_results": {"notes": ["Within 1.5 eV of the Fermi level the density of states, per eV and atom and averaged over about 0.1 eV, is highest (1.41) at −0.45 eV. It stays above half of that from −0.97 to −0.12 eV. Within 1.5 eV of the Fermi level it is lowest (0.51) at +1.20 eV."]}, "run_times": {"this_property": ["Our DFT code, r²SCAN single point with density of states (9 atoms, 250 k-points, 1,900-point k-mesh for the density of states): 59 s on 16 vCPUs (Intel Xeon)."]}}